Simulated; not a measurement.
{"formula": "MoCrIr6", "space_group": "P-6m2", "property": "relaxed structure and formation energy", "method": {"name": "r²SCAN", "program": "dft", "known_error": "On magnetic metals in our tests, it missed measured formation enthalpies by 0.08 eV per atom and volumes by 2% on average. Its competing phases and elements may have used any of our builds. Put on one zero, their energies agreed within 0.13 meV per atom in nine of ten, but about one magnetic run in fifty ended in another state."}, "notes": ["A learned potential took the relaxation's first steps, and DFT finished it. No distortion of lower symmetry was looked for, except any that an order of spins or orbitals brings, so the crystal may be unstable against one.", "The values with spin–orbit coupling rest on a further run, with no atom moved and the spins started along c. All the others leave it out.", "The hull is built from a list of measured and predicted phases of these elements, in the same method. Most of those were relaxed by a learned potential and then loosely by DFT, which in a few left the potential's cell as it was.", "In our tests the cohesive energies of 22 transition metals missed by 0.4 eV per atom on average, and a compound carries its elements' errors in proportion.", "The states at the Fermi level are averaged over about 0.1 eV.", "A label such as Ir1 counts that element's sites, in the structure's order.", "The formation energy is relative to bcc Mo, antiferromagnetic bcc Cr and fcc Ir.", "Our list of phases has no other structure of this formula, so none was compared.", "r²SCAN puts the magnetic metals Cr, Fe and Co too low in energy beside many of their compounds, so one that has been made can seem unstable, most of all where that element is among its competing phases. In our tests, the formation energies of CoSb, Co₂P, Zr₂Co, HfCo₂, FeGe, FeSi and Cr₃Si lay about 0.1 to 0.2 eV per atom above measured ones, but those of Pt's alloys with Cr or Fe (CrPt₃, FePt, FePt₃ and Fe₃Pt) lay about as far below.", "r²SCAN can give a metal moments that are too large, or that the real one lacks, and can choose the wrong order."], "structure": {"cell": {"a": 5.464, "c": 4.36}, "sites": [["Mo", "1a", 0, 0, 0], ["Cr", "1d", "1/3", "2/3", 0.5], ["Ir", "3j", 0.4992, 0.5008, 0], ["Ir", "3k", 0.8326, 0.1674, 0.5]], "relaxed_in": "r²SCAN", "before_relaxation": {"source": "a calculated one from the Open Quantum Materials Database", "space_group": "P-6m2", "cell": {"a": 5.489, "c": 4.361}, "sites": [["Mo", "1a", 0, 0, 0], ["Cr", "1d", "1/3", "2/3", 0.5], ["Ir", "3j", 0.4971, 0.5029, 0], ["Ir", "3k", 0.8324, 0.1676, 0.5]]}}, "values": {"formation_energy_eV_per_atom": -0.281, "energy_above_hull_meV_per_atom": 23, "cohesive_energy_eV_per_atom": 6.76, "band_gap_eV": 0.0, "states_at_fermi_level_per_eV_per_atom": 0.62, "unenhanced_sommerfeld_coefficient_mJ_per_K2_per_mol_of_atoms": 1.47, "density_g_per_cm3": 19.17, "volume_Å3_per_atom": 14.09, "magnetic_order": "ferromagnetic", "kind_of_order_is_decided_in_this_method": true, "net_moment_μB_per_formula_unit": 1.35, "formation_energy_with_spin_orbit_eV_per_atom": -0.278, "band_gap_with_spin_orbit_eV": 0.0, "states_at_fermi_level_with_spin_orbit_per_eV_per_atom": 0.65, "dimensions_of_bonding": 3, "is_polar": false, "nearest_neighbours_Å": {"Cr–Ir": 2.69, "Ir–Ir": 2.69, "Mo–Ir": 2.69}, "neighbours": {"Mo": "12 Ir (6 at 2.69 and 6 at 2.73 Å) [anticuboctahedron]", "Cr": "12 Ir (6 at 2.69 and 6 at 2.73 Å) [anticuboctahedron]", "Ir1": "2 Cr at 2.69 Å, 8 Ir (4 at 2.69, 2 at 2.72 and 2 at 2.74 Å) and 2 Mo at 2.73 Å [anticuboctahedron]", "Ir2": "8 Ir (4 at 2.69, 2 at 2.72 and 2 at 2.74 Å), 2 Mo at 2.69 Å and 2 Cr at 2.73 Å [anticuboctahedron]"}, "shortest_distances_of_other_pairs_Å": {"Mo–Cr": 3.83}, "lowest_mixture_of_other_formulas": [{"formula": "CrIr3", "space_group": "Pm-3m", "share_of_atoms": 0.5, "formation_energy_eV_per_atom": -0.249, "structure_is_from": "the Materials Project"}, {"formula": "MoIr3", "space_group": "P6_3/mmc", "share_of_atoms": 0.5, "formation_energy_eV_per_atom": -0.36, "structure_is_from": "the Materials Project"}], "energy_above_that_mixture_meV_per_atom": 23}, "run_times": {"relaxation_and_ground_state": ["The learned potential PET-OMat, first guess at the structure, which DFT may not use (8 atoms): 8 s on 4 vCPUs (AMD EPYC).", "r²SCAN single point, 9 runs: from 12 s (8 atoms, 150 k-points, spin-polarised) to 40 s (8 atoms, 972 k-points, spin-polarised) on 4 vCPUs, summing to 3.4 min.", "r²SCAN single point, 5 runs (spin-polarised): from 25 s (16 atoms, 384 k-points, light settings) to 52 s (32 atoms, 243 k-points) on 16 vCPUs, summing to 2.9 min.", "r²SCAN relaxation, 6 runs (spin-polarised): from 12 s (8 atoms, 441 k-points, 5 steps) to 1.8 min (32 atoms, 243 k-points, 4 steps) on 16 vCPUs (AMD EPYC), summing to 4.9 min.", "r²SCAN single point with band energies (8 atoms, 972 k-points, bands at 166 k-points, spin-polarised): 24 s on 16 vCPUs (Intel Xeon).", "r²SCAN single point with density of states (8 atoms, 189 k-points, 1,512-point k-mesh for the density of states, spin-polarised): 31 s on 4 vCPUs (AMD EPYC).", "r²SCAN+SOC single point with density of states (8 atoms, 189 k-points, 1,512-point k-mesh for the density of states): 39 s on 16 vCPUs (Intel Xeon).", "Together these used 2.6 vCPU-hours."]}}